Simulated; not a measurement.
{"formula": "Sc2ZnGe2", "space_group": "P4/mbm", "property": "orbital make-up of the electronic states", "method": {"name": "r²SCAN, with Löwdin's projections of the states", "program": "our DFT code", "known_error": "In our tests on 61 crystals, our DFT code and VASP agreed within 0.05 eV on a centre and 1 point on a share nine times in ten, but another choice of orbitals often changes a share by 10 to 60% of itself, and typically moves a centre by 0.1 eV, or by 0.3 for an early metal's d and 0.7 for a metal's p."}, "notes": ["Our DFT code projects the states on free atoms' orbitals, made orthogonal by Löwdin's method, and our own script averages over energy, so counts and shares are approximate.", "A shell's centre is the mean energy of the middle 80% of its filled states, over all its element's atoms, and its marks are the means around their 10% and 90% points. Its count includes its share of the bonds, so a formally empty shell has one too.", "In our tests against measurement (in arXiv:1505.05245 and arXiv:2007.11150), r²SCAN put the d states of Zn and Cd 1.6 to 3.2 eV too high.", "Energies are from the Fermi level, and states are counted down to −17 eV. A shell may have gaps between its marks, so its centre is a mean and needn't be a level. Weight in a distant band can pull a mark far out, and the centre too.", "Densities of states are of both spins, and are converged to about 5%, except beside narrow peaks and in dips. Those at the Fermi level are averaged over about 0.1 eV, so beside a steep edge they take in its tail.", "The rest of the states lies in shells that aren't named, such as most elements' outer s, or in no orbital, as between the atoms. Most metals' empty p shells aren't projected on, so their neighbours' counts and shares take in part of that weight.", "The d shell of Sc is wide enough to take in part of the neighbours' states, so its weight in the filled states and at the Fermi level can be too high."], "values": {"filled_shells": {"Sc 3d": {"electrons_per_atom": 2.0, "centre_eV": -2.05, "lower_mark_eV": -6.5, "upper_mark_eV": -0.4}, "Zn 3d": {"electrons_per_atom": 9.9, "centre_eV": -7.64, "lower_mark_eV": -7.9, "upper_mark_eV": -7.4}, "Ge 4s": {"electrons_per_atom": 1.4, "centre_eV": -9.25, "lower_mark_eV": -11.3, "upper_mark_eV": -4.6}, "Ge 4p": {"electrons_per_atom": 3.3, "centre_eV": -3.34, "lower_mark_eV": -6.9, "upper_mark_eV": -1.3}}, "states_at_the_fermi_level_per_eV_per_atom": 0.33, "mean_states_per_eV_per_atom_in_ranges_from_the_fermi_level": {"−1.5 to 0 eV": 0.44, "−0.3 to 0 eV": 0.28, "0 to 0.3 eV": 0.32, "0 to 1.5 eV": 0.56}, "shares_at_the_fermi_level_percent": {"Sc 3d": 69, "Ge 4p": 19, "Zn 3d": 1, "Ge 4s": 1, "the rest": 9}, "states_at_the_fermi_level_per_eV_per_atom_of_its_element": {"Sc 3d": 0.58, "Zn 3d": 0.014, "Ge 4s": 0.006, "Ge 4p": 0.16}}, "structure": {"cell": {"a": 6.717, "c": 4.011}, "sites": [["Sc", "4g", 0.1758, 0.6758, 0], ["Zn", "2b", 0, 0, 0.5], ["Ge", "4h", 0.3708, 0.8708, 0.5]], "relaxed_in": "r²SCAN", "starting_structure": "a calculated one, made by putting other elements into a structure from the Materials Project or the Crystallography Open Database and relaxing it with the learned potential PET-OMat"}, "ground_state": {"method": "r²SCAN", "program": "our DFT code", "energy_above_hull_meV_per_atom": 19, "magnetic_order": "none"}, "notes_on_the_results": {"notes": ["Within 1.5 eV of the Fermi level the density of states, per eV and atom and averaged over about 0.1 eV, is highest (1.10) at the upper end of that range. Within 1.5 eV of the Fermi level it is lowest (0.26) at −0.25 eV."]}, "run_times": {"this_property": ["Our DFT code, r²SCAN single point with density of states (10 atoms, 324 k-points, 1,600-point k-mesh for the density of states): 18 s on 16 vCPUs (AMD EPYC)."]}}